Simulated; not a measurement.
{"formula": "Na3SeF", "space_group": "Pm-3m", "property": "spin–orbit splittings at the band edges", "method": {"name": "r²SCAN with spin–orbit coupling", "program": "dft", "known_error": "In our tests on 11 semiconductors with no atom heavier than tellurium, r²SCAN's split-off energies were typically 5% under the measured ones (in Carrier and Wei, arXiv:cond-mat/0403409), while its gaps are usually too narrow, and its spin splittings have had only one test against measurement (Sakano et al., arXiv:1205.3005)."}, "notes": ["The bands, and so the gap, were made self-consistent with spin–orbit coupling, with no atom moved.", "The crystal has an inversion, which with time reversal keeps every level twofold, so no band's spins are split.", "The remaining notes are on the crystal's structure and ground state.", "The gap in r²SCAN is typically 20 to 30% too narrow, by our tests."], "values": {"r²SCAN_gap_without_the_coupling_eV": 2.96, "r²SCAN_gap_with_the_coupling_eV": 2.95, "valence_top_at": "M", "conduction_bottom_at": "Γ", "valence_spin_splitting_meV": 0, "valence_spin_splitting_coefficient_α_eV_Å": 0, "conduction_spin_splitting_meV": 0, "conduction_spin_splitting_coefficient_α_eV_Å": 0}, "structure": {"cell": {"a": 4.478}, "sites": [["Na", "3c", 0, 0.5, 0.5], ["Se", "1a", 0, 0, 0], ["F", "1b", 0.5, 0.5, 0.5]], "relaxed_in": "r²SCAN", "starting_structure": "a calculated one from the Alexandria database"}, "ground_state": {"method": "r²SCAN", "program": "dft", "energy_above_hull_meV_per_atom": 17, "magnetic_order": "none"}, "notes_on_the_results": {"notes": ["Without the coupling, neither edge is a threefold level that lies clear of the other bands, so no split-off energy is given."]}, "run_times": {"this_property": ["r²SCAN+SOC single point with band energies (5 atoms, 5×5×5 k-mesh, with a search for the band edges over many further k-points): 5 s on 16 vCPUs (Intel Xeon)."]}}